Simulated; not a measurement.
{"formula": "Y3ScAs4", "space_group": "P2/c", "property": "Bader charges", "method": {"name": "r²SCAN, with Bader's analysis of the density", "program": "our DFT code", "known_error": "In our tests on over 100 crystals, our DFT code's and VASP's mean charges of an element differed by 0.01 e in the median, and by about 0.3 e at most, in perchlorates, where our DFT code's match a calculation with all the electrons."}, "notes": ["A Bader charge is not an oxidation state: in a salt it's usually smaller, and in an alloy it also counts how the atoms share the space.", "Our own script averages the atoms' charges, and gives any maximum of the density on a bond between two like atoms of a non-metal or metalloid to those atoms.", "Electrons between the atoms, as in an electride, count as an atom's unless the density has a maximum there."], "values": {"mean_charges_e": {"Y": 1.82, "Sc": 1.71, "As": -1.79}, "mean_basin_volumes_Å3": {"Y": 15.4, "Sc": 11.7, "As": 32.9}}, "structure": {"cell": {"a": 7.031, "b": 8.124, "c": 7.036, "beta": 109.46}, "sites": [["Y", "2e", 0, 0.1239, 0.25], ["Y", "2e", 0, 0.6266, 0.25], ["Y", "2f", 0.5, 0.3737, 0.25], ["Sc", "2f", 0.5, 0.8764, 0.25], ["As", "4g", 0.2543, 0.3698, 0.5053], ["As", "4g", 0.2604, 0.1194, 0.9994]], "relaxed_in": "r²SCAN", "starting_structure": "a calculated one from the Alexandria database"}, "ground_state": {"method": "r²SCAN", "program": "our DFT code", "energy_above_hull_meV_per_atom": 19, "magnetic_order": "none"}, "run_times": {"this_property": ["Our DFT code, r²SCAN single point with Bader charges (16 atoms, 216 k-points): 37 s on 16 vCPUs (Intel Xeon)."]}}